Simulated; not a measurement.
{"formula": "Ta2Fe3Ge", "space_group": "P6_3/mmc", "property": "altermagnetism and spin splitting", "method": {"name": "r²SCAN", "program": "dft", "known_error": "Its classing of a given order agreed with a second analysis for all 137 antiferromagnets in our tests, so it is as sure as the calculated order and structure."}, "notes": ["The values leave out spin–orbit coupling.", "The remaining notes are on the crystal's structure and ground state.", "r²SCAN can give a metal moments that are too large, or that the real one lacks, and can choose the wrong order."], "values": {"is_altermagnet": false, "largest_spin_moment_within_a_sphere_μB": 2.28, "best_other_order_less_best_altermagnet_meV_per_magnetic_atom": -239}, "structure": {"cell": {"a": 4.84, "c": 8.063}, "sites": [["Ta", "4f", "1/3", "2/3", 0.0649], ["Fe", "6h", 0.828, 0.656, 0.25], ["Ge", "2a", 0, 0, 0]], "relaxed_in": "r²SCAN", "starting_structure": "a calculated one, made by putting other elements into a structure from the Materials Project or the Crystallography Open Database and relaxing it with the learned potential PET-OMat"}, "ground_state": {"method": "r²SCAN", "program": "dft", "energy_above_hull_meV_per_atom": 0, "magnetic_order": "antiferromagnetic"}, "notes_on_the_results": {"notes": ["In the calculated order, spins are parallel out to 4.19 Å, and opposed in all of the Fe–Fe pairs at 4.28 Å and in none at 4.84 Å. The real crystal's pattern can be another.", "It isn't an altermagnet, since an inversion takes one spin's atoms to the other's, which makes the two spins' bands the same at every k-point. Of the orders that were searched, the best altermagnet lies 239 meV per Fe higher. That compares the best order of each sort on the structure and k-points of the search's rougher runs, and so leaves out what each gains by relaxing."]}}